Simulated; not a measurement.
{"material": "amorphous Ta₀.₇Dy₀.₃O₂.₂ on GaN", "family": "amorphous insulators on GaN and silicon carbide", "design": {"channel": "GaN", "host": "Ta", "guest": "Dy", "share": 0.3, "nitrogen": 0}, "what": "one periodic stack of amorphous Ta₀.₇Dy₀.₃O₂.₂ and GaN(0001), with two interfaces", "formula": "Dy9Ga120Ta21H18N120O75", "method": "Quenched from the melt with the learned potential PET-MAD, and partly relaxed in r²SCAN (our DFT code) with the channel's inner planes held. The barriers use this stack's line-up, HSE06 edges for the channel, and dielectric-dependent PBE0 edges for the vibrating glass. The channel is two mirrored halves, whose backs are capped with hydrogen and face each other across a gap.", "check_against_measurements": {"summary": "Barriers for holes were compared with 18 photoemission values from three groups, mostly of simple oxides on GaN. A change of insulator within one group's values was 0.63 eV off, against 1.03 eV for predicting no change, but among the metal oxides alone it was hardly better than predicting no change. Barriers for electrons failed the same check (1.6 eV off, no better than no change), and oxynitrides, the interface's own dipole and the other properties are unchecked.", "properties": {"barrier for holes": {"bar": "missed, with an error in a change of 0.63 eV, where 0.5 was allowed and predicting no change gives 1.03", "least_change_taken_as_resolved": "0.65 eV"}}, "failed": {"barrier for electrons": "an error in a change of 1.63 eV, against a bar of 0.50 and 1.60 for predicting no change"}}, "caveats": ["The learned potential treated Dy as Y. DFT has Dy with its 4f shell in the core, so the edges leave out any 4f levels.", "The hybrid's gaps of these glasses can miss those of real films by about 2 eV either way. Silica's is 9.9 eV against a measured 8.9 (Afanas'ev and Stesmans, 2000), and MgO's barriers on GaN are 2.3 eV for holes and 0.1 for electrons, against a measured 1.2 and 2.8 (Supardan and colleagues, 2019)."], "caution": "Some of these results are doubtful; see the notes after them.", "against_photoemission": "This very pair wasn't compared. In the check's Ta₂O₅ on GaN, the insulator's conduction edge over the channel's valence edge is 0.78 eV above one group's measured value, and the barrier for holes is 0.44 eV above one group's measured value. This design may miss by another amount.", "quench_ps": 14.1, "barriers_ev": {"electrons": 1.57, "holes": 1.11}, "r2scan_gap_at_one_k_point_ev": 2.339, "largest_force_left_ev_angstrom": 0.065, "structure_from_learned_potential": {"lattice_angstrom": [[9.567, 5.524, 0.0], [-9.567, 5.524, 0.0], [0.0, 0.0, 44.478]], "sites_fractional": [["Ga", 0.9973, 0.4984, 0.6298], ["Ga", 0.1628, 0.8305, 0.629], ["Ga", 0.997, 0.9977, 0.6297], ["Ga", 0.1661, 0.3338, 0.6296], ["Ga", 0.3316, 0.6632, 0.633], ["Ga", 0.3315, 0.1658, 0.631], ["Ga", 0.4988, 0.4996, 0.6305], ["Ga", 0.6636, 0.8327, 0.6321], ["Ga", 0.5006, 0.001, 0.6304], ["Ga", 0.6628, 0.3294, 0.6312], ["Ga", 0.8307, 0.6678, 0.629], ["Ga", 0.83, 0.1608, 0.6313], ["N", 0.1661, 0.6633, 0.6166], ["N", 0.331, 0.9979, 0.6166], ["N", 0.165, 0.1658, 0.6169], ["N", 0.3327, 0.4998, 0.616], ["N", 0.4968, 0.8315, 0.6174], ["N", 0.4979, 0.3328, 0.6164], ["N", 0.664, 0.6674, 0.6166], ["N", 0.8293, 0.9959, 0.6158], ["N", 0.6673, 0.1657, 0.6161], ["N", 0.8299, 0.498, 0.6167], ["N", 0.9976, 0.8324, 0.6151], ["N", 0.9967, 0.3313, 0.6169], ["Ga", 0.1674, 0.666, 0.5725], ["Ga", 0.3334, 0.9999, 0.5725], ["Ga", 0.1667, 0.1665, 0.5725], ["Ga", 0.3336, 0.5007, 0.5725], ["Ga", 0.4996, 0.8328, 0.5731], ["Ga", 0.4999, 0.3335, 0.5726], ["Ga", 0.666, 0.6672, 0.5725], ["Ga", 0.8323, 0.9992, 0.5724], ["Ga", 0.6671, 0.1666, 0.5725], ["Ga", 0.8325, 0.4992, 0.5725], ["Ga", 0.9997, 0.8334, 0.5717], ["Ga", 0.9992, 0.3327, 0.5725], ["N", 0.0, 0.5, 0.558], ["N", 0.1667, 0.8333, 0.558], ["N", 0.0, 0.0, 0.558], ["N", 0.1667, 0.3333, 0.558], ["N", 0.3333, 0.6667, 0.558], ["N", 0.3333, 0.1667, 0.558], ["N", 0.5, 0.5, 0.558], ["N", 0.6667, 0.8333, 0.558], ["N", 0.5, 0.0, 0.558], ["N", 0.6667, 0.3333, 0.558], ["N", 0.8333, 0.6667, 0.558], ["N", 0.8333, 0.1667, 0.558], ["Ga", 0.0, 0.5, 0.514], ["Ga", 0.1667, 0.8333, 0.514], ["Ga", 0.0, 0.0, 0.514], ["Ga", 0.1667, 0.3333, 0.514], ["Ga", 0.3333, 0.6667, 0.514], ["Ga", 0.3333, 0.1667, 0.514], ["Ga", 0.5, 0.5, 0.514], ["Ga", 0.6667, 0.8333, 0.514], ["Ga", 0.5, 0.0, 0.514], ["Ga", 0.6667, 0.3333, 0.514], ["Ga", 0.8333, 0.6667, 0.514], ["Ga", 0.8333, 0.1667, 0.514], ["N", 0.1667, 0.6667, 0.4996], ["N", 0.3333, 1.0, 0.4996], ["N", 0.1667, 0.1667, 0.4996], ["N", 0.3333, 0.5, 0.4996], ["N", 0.5, 0.8333, 0.4996], ["N", 0.5, 0.3333, 0.4996], ["N", 0.6667, 0.6667, 0.4996], ["N", 0.8333, 1.0, 0.4996], ["N", 0.6667, 0.1667, 0.4996], ["N", 0.8333, 0.5, 0.4996], ["N", 0.0, 0.8333, 0.4996], ["N", 1.0, 0.3333, 0.4996], ["Ga", 0.1667, 0.6667, 0.4556], ["Ga", 0.3333, 1.0, 0.4556], ["Ga", 0.1667, 0.1667, 0.4556], ["Ga", 0.3333, 0.5, 0.4556], ["Ga", 0.5, 0.8333, 0.4556], ["Ga", 0.5, 0.3333, 0.4556], ["Ga", 0.6667, 0.6667, 0.4556], ["Ga", 0.8333, 1.0, 0.4556], ["Ga", 0.6667, 0.1667, 0.4556], ["Ga", 0.8333, 0.5, 0.4556], ["Ga", 0.0, 0.8333, 0.4556], ["Ga", 1.0, 0.3333, 0.4556], ["N", 0.0, 0.5, 0.4413], ["N", 0.1667, 0.8333, 0.4413], ["N", 0.0, 0.0, 0.4413], ["N", 0.1667, 0.3333, 0.4413], ["N", 0.3333, 0.6667, 0.4413], ["N", 0.3333, 0.1667, 0.4413], ["N", 0.5, 0.5, 0.4413], ["N", 0.6667, 0.8333, 0.4413], ["N", 0.5, 0.0, 0.4413], ["N", 0.6667, 0.3333, 0.4413], ["N", 0.8333, 0.6667, 0.4413], ["N", 0.8333, 0.1667, 0.4413], ["Ga", 0.0, 0.5, 0.3973], ["Ga", 0.1667, 0.8333, 0.3973], ["Ga", 0.0, 0.0, 0.3973], ["Ga", 0.1667, 0.3333, 0.3973], ["Ga", 0.3333, 0.6667, 0.3973], ["Ga", 0.3333, 0.1667, 0.3973], ["Ga", 0.5, 0.5, 0.3973], ["Ga", 0.6667, 0.8333, 0.3973], ["Ga", 0.5, 0.0, 0.3973], ["Ga", 0.6667, 0.3333, 0.3973], ["Ga", 0.8333, 0.6667, 0.3973], ["Ga", 0.8333, 0.1667, 0.3973], ["N", 0.1667, 0.6667, 0.3829], ["N", 0.3333, 1.0, 0.3829], ["N", 0.1667, 0.1667, 0.3829], ["N", 0.3333, 0.5, 0.3829], ["N", 0.5, 0.8333, 0.3829], ["N", 0.5, 0.3333, 0.3829], ["N", 0.6667, 0.6667, 0.3829], ["N", 0.8333, 1.0, 0.3829], ["N", 0.6667, 0.1667, 0.3829], ["N", 0.8333, 0.5, 0.3829], ["N", 0.0, 0.8333, 0.3829], ["N", 1.0, 0.3333, 0.3829], ["H", 0.3333, 1.0, 0.3599], ["H", 0.1667, 0.1667, 0.3599], ["H", 0.3333, 0.5, 0.3599], ["H", 0.5, 0.8333, 0.3599], ["H", 0.6667, 0.6667, 0.3599], ["H", 0.6667, 0.1667, 0.3599], ["H", 0.8333, 0.5, 0.3599], ["H", 0.0, 0.8333, 0.3599], ["H", 1.0, 0.3333, 0.3599], ["Ga", 0.0019, 0.504, 0.9995], ["Ga", 0.1658, 0.8334, 0.9999], ["Ga", 0.9986, 0.9981, 0.0015], ["Ga", 0.1639, 0.3318, 0.9995], ["Ga", 0.3346, 0.6664, 0.9999], ["Ga", 0.3333, 0.1721, 0.0018], ["Ga", 0.5018, 0.4993, 0.9966], ["Ga", 0.665, 0.8413, 0.999], ["Ga", 0.4961, 0.0014, 0.0047], ["Ga", 0.667, 0.3337, 0.9993], ["Ga", 0.8348, 0.6661, 0.9988], ["Ga", 0.8313, 0.1695, 0.0017], ["N", 0.1691, 0.6681, 0.0142], ["N", 0.3272, 0.0014, 0.0149], ["N", 0.1634, 0.1665, 0.0154], ["N", 0.3341, 0.498, 0.0129], ["N", 0.498, 0.8323, 0.0154], ["N", 0.5013, 0.3368, 0.0148], ["N", 0.6686, 0.672, 0.0117], ["N", 0.8334, 0.0021, 0.0144], ["N", 0.6654, 0.1681, 0.0163], ["N", 0.8352, 0.5025, 0.014], ["N", 0.998, 0.831, 0.0145], ["N", 0.9997, 0.337, 0.0141], ["Ga", 0.1672, 0.6667, 0.0581], ["Ga", 0.3316, 0.0001, 0.0589], ["Ga", 0.1663, 0.167, 0.0587], ["Ga", 0.334, 0.4993, 0.0574], ["Ga", 0.4999, 0.8322, 0.0589], ["Ga", 0.5008, 0.3346, 0.0581], ["Ga", 0.6669, 0.6671, 0.057], ["Ga", 0.8331, 0.9999, 0.0584], ["Ga", 0.6672, 0.168, 0.0592], ["Ga", 0.8336, 0.5004, 0.0579], ["Ga", 0.9995, 0.8324, 0.0583], ["Ga", 0.0005, 0.3343, 0.0582], ["N", 0.0, 0.5, 0.0728], ["N", 0.1667, 0.8333, 0.0728], ["N", 0.0, 0.0, 0.0728], ["N", 0.1667, 0.3333, 0.0728], ["N", 0.3333, 0.6667, 0.0728], ["N", 0.3333, 0.1667, 0.0728], ["N", 0.5, 0.5, 0.0728], ["N", 0.6667, 0.8333, 0.0728], ["N", 0.5, 0.0, 0.0728], ["N", 0.6667, 0.3333, 0.0728], ["N", 0.8333, 0.6667, 0.0728], ["N", 0.8333, 0.1667, 0.0728], ["Ga", 0.0, 0.5, 0.1168], ["Ga", 0.1667, 0.8333, 0.1168], ["Ga", 0.0, 0.0, 0.1168], ["Ga", 0.1667, 0.3333, 0.1168], ["Ga", 0.3333, 0.6667, 0.1168], ["Ga", 0.3333, 0.1667, 0.1168], ["Ga", 0.5, 0.5, 0.1168], ["Ga", 0.6667, 0.8333, 0.1168], ["Ga", 0.5, 0.0, 0.1168], ["Ga", 0.6667, 0.3333, 0.1168], ["Ga", 0.8333, 0.6667, 0.1168], ["Ga", 0.8333, 0.1667, 0.1168], ["N", 0.1667, 0.6667, 0.1312], ["N", 0.3333, 1.0, 0.1312], ["N", 0.1667, 0.1667, 0.1312], ["N", 0.3333, 0.5, 0.1312], ["N", 0.5, 0.8333, 0.1312], ["N", 0.5, 0.3333, 0.1312], ["N", 0.6667, 0.6667, 0.1312], ["N", 0.8333, 1.0, 0.1312], ["N", 0.6667, 0.1667, 0.1312], ["N", 0.8333, 0.5, 0.1312], ["N", 0.0, 0.8333, 0.1312], ["N", 1.0, 0.3333, 0.1312], ["Ga", 0.1667, 0.6667, 0.1752], ["Ga", 0.3333, 1.0, 0.1752], ["Ga", 0.1667, 0.1667, 0.1752], ["Ga", 0.3333, 0.5, 0.1752], ["Ga", 0.5, 0.8333, 0.1752], ["Ga", 0.5, 0.3333, 0.1752], ["Ga", 0.6667, 0.6667, 0.1752], ["Ga", 0.8333, 1.0, 0.1752], ["Ga", 0.6667, 0.1667, 0.1752], ["Ga", 0.8333, 0.5, 0.1752], ["Ga", 0.0, 0.8333, 0.1752], ["Ga", 1.0, 0.3333, 0.1752], ["N", 0.0, 0.5, 0.1896], ["N", 0.1667, 0.8333, 0.1896], ["N", 0.0, 0.0, 0.1896], ["N", 0.1667, 0.3333, 0.1896], ["N", 0.3333, 0.6667, 0.1896], ["N", 0.3333, 0.1667, 0.1896], ["N", 0.5, 0.5, 0.1896], ["N", 0.6667, 0.8333, 0.1896], ["N", 0.5, 0.0, 0.1896], ["N", 0.6667, 0.3333, 0.1896], ["N", 0.8333, 0.6667, 0.1896], ["N", 0.8333, 0.1667, 0.1896], ["Ga", 0.0, 0.5, 0.2336], ["Ga", 0.1667, 0.8333, 0.2336], ["Ga", 0.0, 0.0, 0.2336], ["Ga", 0.1667, 0.3333, 0.2336], ["Ga", 0.3333, 0.6667, 0.2336], ["Ga", 0.3333, 0.1667, 0.2336], ["Ga", 0.5, 0.5, 0.2336], ["Ga", 0.6667, 0.8333, 0.2336], ["Ga", 0.5, 0.0, 0.2336], ["Ga", 0.6667, 0.3333, 0.2336], ["Ga", 0.8333, 0.6667, 0.2336], ["Ga", 0.8333, 0.1667, 0.2336], ["N", 0.1667, 0.6667, 0.248], ["N", 0.3333, 1.0, 0.248], ["N", 0.1667, 0.1667, 0.248], ["N", 0.3333, 0.5, 0.248], ["N", 0.5, 0.8333, 0.248], ["N", 0.5, 0.3333, 0.248], ["N", 0.6667, 0.6667, 0.248], ["N", 0.8333, 1.0, 0.248], ["N", 0.6667, 0.1667, 0.248], ["N", 0.8333, 0.5, 0.248], ["N", 0.0, 0.8333, 0.248], ["N", 1.0, 0.3333, 0.248], ["H", 0.3333, 1.0, 0.2709], ["H", 0.1667, 0.1667, 0.2709], ["H", 0.3333, 0.5, 0.2709], ["H", 0.5, 0.8333, 0.2709], ["H", 0.6667, 0.6667, 0.2709], ["H", 0.6667, 0.1667, 0.2709], ["H", 0.8333, 0.5, 0.2709], ["H", 0.0, 0.8333, 0.2709], ["H", 1.0, 0.3333, 0.2709], ["Ta", 0.7703, 0.4575, 0.8684], ["O", 0.8258, 0.6611, 0.6713], ["O", 0.6816, 0.9818, 0.7291], ["O", 0.6662, 0.8406, 0.6747], ["O", 0.6765, 0.5341, 0.8956], ["Ta", 0.8442, 0.9742, 0.6969], ["O", 0.8972, 0.5477, 0.8384], ["O", 0.6652, 0.3315, 0.9595], ["O", 0.346, 0.6628, 0.9585], ["Ta", 0.795, 0.1265, 0.7558], ["O", 0.1647, 0.7059, 0.8423], ["O", 0.3217, 0.1995, 0.9606], ["O", 0.3317, 0.9312, 0.7829], ["O", 0.4896, 0.6423, 0.9], ["Ta", 0.5168, 0.5327, 0.8667], ["O", 0.8535, 0.6691, 0.9545], ["O", 0.4744, 0.6348, 0.7245], ["O", 0.1868, 0.4737, 0.9094], ["O", 0.7272, 0.0184, 0.8553], ["O", 0.6038, 0.7349, 0.8439], ["O", 0.6313, 0.489, 0.8407], ["O", 0.4975, 0.5116, 0.6723], ["O", 0.3412, 0.1577, 0.6723], ["Ta", 0.4815, 0.1547, 0.6944], ["O", 0.5683, 0.2614, 0.73], ["O", 0.0104, 0.5169, 0.9569], ["O", 0.7859, 0.1424, 0.9035], ["O", 0.4075, 0.3649, 0.8882], ["Ta", 0.328, 0.6458, 0.9176], ["Dy", 0.4674, 0.8376, 0.7046], ["Ta", 0.9861, 0.1973, 0.8154], ["Ta", 0.1469, 0.1438, 0.9386], ["O", 0.5691, 0.1458, 0.9139], ["Ta", 0.8687, 0.0389, 0.8845], ["O", 0.3834, 0.2299, 0.7779], ["Ta", 0.1885, 0.8393, 0.8701], ["O", 0.0167, 0.99, 0.9597], ["O", 0.177, 0.3598, 0.6713], ["Dy", 0.9946, 0.3258, 0.6997], ["O", 0.2, 0.4597, 0.7302], ["Dy", 0.6808, 0.6987, 0.9313], ["O", 0.1161, 0.7891, 0.6689], ["Dy", 0.6666, 0.6273, 0.707], ["O", 0.1292, 0.2967, 0.9587], ["O", 0.9763, 0.9798, 0.6706], ["Dy", 0.5111, 0.3143, 0.9302], ["O", 0.3178, 0.7447, 0.7422], ["Dy", 0.4779, 0.1116, 0.8018], ["O", 0.3824, 0.4627, 0.7759], ["Ta", 0.6362, 0.0316, 0.9394], ["Ta", 0.4681, 0.3882, 0.8033], ["O", 0.1656, 0.2294, 0.8096], ["O", 0.5186, 0.965, 0.8303], ["O", 0.071, 0.7175, 0.727], ["O", 0.3864, 0.4588, 0.8356], ["Dy", 0.2003, 0.224, 0.7562], ["Ta", 0.5803, 0.0608, 0.8761], ["O", 0.8486, 0.1465, 0.672], ["Ta", 0.6156, 0.8731, 0.8188], ["O", 0.2204, 0.0999, 0.9059], ["O", 0.6327, 0.2944, 0.6714], ["Dy", 0.9705, 0.3349, 0.9272], ["Ta", 0.9769, 0.6521, 0.6918], ["O", 0.5069, 0.0126, 0.6723], ["O", 0.3406, 0.6547, 0.6743], ["O", 0.797, 0.5309, 0.7233], ["O", 0.8157, 0.8699, 0.9001], ["O", 0.156, 0.9605, 0.8488], ["O", 0.6616, 0.872, 0.9569], ["O", 0.9936, 0.3509, 0.8301], ["O", 0.1524, 0.0056, 0.7492], ["O", 0.0259, 0.7687, 0.8974], ["O", 0.1381, 0.8033, 0.9588], ["O", 0.0274, 0.1727, 0.9084], ["O", 0.4252, 0.2361, 0.8319], ["O", 0.0784, 0.7369, 0.7849], ["O", 0.9534, 0.13, 0.7239], ["O", 0.8297, 0.2882, 0.7315], ["O", 0.7848, 0.0153, 0.7968], ["O", 0.6388, 0.4361, 0.7813], ["Ta", 0.0429, 0.5867, 0.8067], ["O", 0.4892, 0.9948, 0.9637], ["O", 0.5303, 0.5085, 0.9558], ["Ta", 0.339, 0.6102, 0.7637], ["O", 0.675, 0.2619, 0.861], ["O", 0.678, 0.1816, 0.7763], ["O", 0.3652, 0.9801, 0.7197], ["Dy", 0.2391, 0.183, 0.8586], ["Ta", 0.0063, 0.6704, 0.9337], ["O", 0.8093, 0.1649, 0.9602], ["O", 0.9903, 0.0876, 0.8509], ["O", 0.1948, 0.5627, 0.7912], ["Ta", 0.2159, 0.8812, 0.7502], ["O", 0.3422, 0.3318, 0.7175], ["O", 0.5536, 0.9106, 0.9044], ["O", 0.898, 0.4606, 0.7793], ["O", 0.8929, 0.4819, 0.902], ["O", 0.8217, 0.8288, 0.7213], ["Ta", 0.334, 0.4735, 0.6982], ["O", 0.5007, 0.7571, 0.7873], ["Ta", 0.7386, 0.3879, 0.7529], ["O", 0.9826, 0.498, 0.6737], ["O", 0.2377, 0.7433, 0.9064], ["O", 0.9851, 0.2294, 0.7728], ["O", 0.3856, 0.9843, 0.8729]]}, "structure_after_r2scan": {"lattice_angstrom": [[9.567, 5.524, 0.0], [-9.567, 5.524, 0.0], [0.0, 0.0, 44.478]], "sites_fractional": [["Ga", 0.9999, 0.499, 0.6301], ["Ga", 0.1648, 0.8308, 0.629], ["Ga", 0.9987, 0.9977, 0.6297], ["Ga", 0.1694, 0.3344, 0.6296], ["Ga", 0.3341, 0.6635, 0.633], ["Ga", 0.3337, 0.1658, 0.6311], ["Ga", 0.5019, 0.5006, 0.6304], ["Ga", 0.6659, 0.8346, 0.6317], ["Ga", 0.5027, 0.0017, 0.6304], ["Ga", 0.6646, 0.3296, 0.6312], ["Ga", 0.833, 0.6679, 0.6297], ["Ga", 0.8328, 0.1616, 0.6316], ["N", 0.1684, 0.6634, 0.6166], ["N", 0.333, 0.9982, 0.6165], ["N", 0.167, 0.1657, 0.6169], ["N", 0.3357, 0.5005, 0.616], ["N", 0.4985, 0.8321, 0.6173], ["N", 0.4996, 0.3332, 0.6163], ["N", 0.6671, 0.6688, 0.6167], ["N", 0.8319, 0.9972, 0.6156], ["N", 0.6698, 0.1663, 0.6161], ["N", 0.8323, 0.4985, 0.6169], ["N", 0.9992, 0.8323, 0.6152], ["N", 0.9999, 0.3323, 0.617], ["Ga", 0.1676, 0.666, 0.5727], ["Ga", 0.3336, 0.0, 0.5725], ["Ga", 0.167, 0.1665, 0.5726], ["Ga", 0.334, 0.5008, 0.5725], ["Ga", 0.4997, 0.8329, 0.5731], ["Ga", 0.5, 0.3335, 0.5727], ["Ga", 0.6667, 0.6675, 0.5726], ["Ga", 0.8326, 0.9995, 0.5724], ["Ga", 0.6675, 0.1667, 0.5726], ["Ga", 0.8329, 0.4995, 0.5727], ["Ga", 0.9997, 0.8333, 0.5719], ["Ga", 0.9995, 0.3328, 0.5727], ["N", 0.0, 0.5, 0.558], ["N", 0.1667, 0.8333, 0.558], ["N", 0.0, 0.0, 0.558], ["N", 0.1667, 0.3333, 0.558], ["N", 0.3333, 0.6667, 0.558], ["N", 0.3333, 0.1667, 0.558], ["N", 0.5, 0.5, 0.558], ["N", 0.6667, 0.8333, 0.558], ["N", 0.5, 0.0, 0.558], ["N", 0.6667, 0.3333, 0.558], ["N", 0.8333, 0.6667, 0.558], ["N", 0.8333, 0.1667, 0.558], ["Ga", 0.0, 0.5, 0.514], ["Ga", 0.1667, 0.8333, 0.514], ["Ga", 0.0, 0.0, 0.514], ["Ga", 0.1667, 0.3333, 0.514], ["Ga", 0.3333, 0.6667, 0.514], ["Ga", 0.3333, 0.1667, 0.514], ["Ga", 0.5, 0.5, 0.514], ["Ga", 0.6667, 0.8333, 0.514], ["Ga", 0.5, 0.0, 0.514], ["Ga", 0.6667, 0.3333, 0.514], ["Ga", 0.8333, 0.6667, 0.514], ["Ga", 0.8333, 0.1667, 0.514], ["N", 0.1667, 0.6667, 0.4996], ["N", 0.3333, 1.0, 0.4996], ["N", 0.1667, 0.1667, 0.4996], ["N", 0.3333, 0.5, 0.4996], ["N", 0.5, 0.8333, 0.4996], ["N", 0.5, 0.3333, 0.4996], ["N", 0.6667, 0.6667, 0.4996], ["N", 0.8333, 1.0, 0.4996], ["N", 0.6667, 0.1667, 0.4996], ["N", 0.8333, 0.5, 0.4996], ["N", 0.0, 0.8333, 0.4996], ["N", 1.0, 0.3333, 0.4996], ["Ga", 0.1667, 0.6667, 0.4556], ["Ga", 0.3333, 1.0, 0.4556], ["Ga", 0.1667, 0.1667, 0.4556], ["Ga", 0.3333, 0.5, 0.4556], ["Ga", 0.5, 0.8333, 0.4556], ["Ga", 0.5, 0.3333, 0.4556], ["Ga", 0.6667, 0.6667, 0.4556], ["Ga", 0.8333, 1.0, 0.4556], ["Ga", 0.6667, 0.1667, 0.4556], ["Ga", 0.8333, 0.5, 0.4556], ["Ga", 0.0, 0.8333, 0.4556], ["Ga", 1.0, 0.3333, 0.4556], ["N", 0.0, 0.5, 0.4413], ["N", 0.1667, 0.8333, 0.4413], ["N", 0.0, 0.0, 0.4413], ["N", 0.1667, 0.3333, 0.4413], ["N", 0.3333, 0.6667, 0.4413], ["N", 0.3333, 0.1667, 0.4413], ["N", 0.5, 0.5, 0.4413], ["N", 0.6667, 0.8333, 0.4413], ["N", 0.5, 0.0, 0.4413], ["N", 0.6667, 0.3333, 0.4413], ["N", 0.8333, 0.6667, 0.4413], ["N", 0.8333, 0.1667, 0.4413], ["Ga", 0.0, 0.5, 0.3973], ["Ga", 0.1667, 0.8333, 0.3973], ["Ga", 0.0, 0.0, 0.3973], ["Ga", 0.1667, 0.3333, 0.3973], ["Ga", 0.3333, 0.6667, 0.3973], ["Ga", 0.3333, 0.1667, 0.3973], ["Ga", 0.5, 0.5, 0.3973], ["Ga", 0.6667, 0.8333, 0.3973], ["Ga", 0.5, 0.0, 0.3973], ["Ga", 0.6667, 0.3333, 0.3973], ["Ga", 0.8333, 0.6667, 0.3973], ["Ga", 0.8333, 0.1667, 0.3973], ["N", 0.1667, 0.6667, 0.3829], ["N", 0.3333, 1.0, 0.3829], ["N", 0.1667, 0.1667, 0.3829], ["N", 0.3333, 0.5, 0.3829], ["N", 0.5, 0.8333, 0.3829], ["N", 0.5, 0.3333, 0.3829], ["N", 0.6667, 0.6667, 0.3829], ["N", 0.8333, 1.0, 0.3829], ["N", 0.6667, 0.1667, 0.3829], ["N", 0.8333, 0.5, 0.3829], ["N", 0.0, 0.8333, 0.3829], ["N", 1.0, 0.3333, 0.3829], ["H", 0.3333, 1.0, 0.3599], ["H", 0.1667, 0.1667, 0.3599], ["H", 0.3333, 0.5, 0.3599], ["H", 0.5, 0.8333, 0.3599], ["H", 0.6667, 0.6667, 0.3599], ["H", 0.6667, 0.1667, 0.3599], ["H", 0.8333, 0.5, 0.3599], ["H", 0.0, 0.8333, 0.3599], ["H", 1.0, 0.3333, 0.3599], ["Ga", 0.0019, 0.5035, 1.0], ["Ga", 0.1655, 0.8315, 0.9995], ["Ga", 0.0003, 0.9986, 0.0014], ["Ga", 0.1654, 0.3325, 0.9997], ["Ga", 0.3355, 0.6666, 0.9997], ["Ga", 0.3345, 0.1729, 0.0025], ["Ga", 0.5025, 0.4992, 0.9961], ["Ga", 0.6655, 0.842, 0.9987], ["Ga", 0.4971, 0.0013, 0.0039], ["Ga", 0.667, 0.3335, 0.9993], ["Ga", 0.834, 0.6666, 0.9995], ["Ga", 0.8321, 0.1693, 0.0014], ["N", 0.1699, 0.6677, 0.0143], ["N", 0.3278, 0.0005, 0.0144], ["N", 0.1641, 0.1669, 0.0156], ["N", 0.3353, 0.4984, 0.0129], ["N", 0.4987, 0.8328, 0.0152], ["N", 0.5027, 0.3379, 0.015], ["N", 0.6682, 0.6723, 0.0118], ["N", 0.8348, 0.0024, 0.0142], ["N", 0.6663, 0.1678, 0.016], ["N", 0.8352, 0.5027, 0.0141], ["N", 0.9992, 0.8313, 0.0145], ["N", 0.0004, 0.3365, 0.0141], ["Ga", 0.1674, 0.6667, 0.0581], ["Ga", 0.3317, 0.9998, 0.0586], ["Ga", 0.1662, 0.1671, 0.0589], ["Ga", 0.3343, 0.4994, 0.0573], ["Ga", 0.4999, 0.8325, 0.0587], ["Ga", 0.5012, 0.335, 0.0582], ["Ga", 0.6665, 0.6672, 0.057], ["Ga", 0.8332, 1.0, 0.0583], ["Ga", 0.6671, 0.1678, 0.059], ["Ga", 0.8334, 0.5002, 0.058], ["Ga", 0.9997, 0.8326, 0.0583], ["Ga", 0.0004, 0.3341, 0.0582], ["N", 0.0, 0.5, 0.0728], ["N", 0.1667, 0.8333, 0.0728], ["N", 0.0, 0.0, 0.0728], ["N", 0.1667, 0.3333, 0.0728], ["N", 0.3333, 0.6667, 0.0728], ["N", 0.3333, 0.1667, 0.0728], ["N", 0.5, 0.5, 0.0728], ["N", 0.6667, 0.8333, 0.0728], ["N", 0.5, 0.0, 0.0728], ["N", 0.6667, 0.3333, 0.0728], ["N", 0.8333, 0.6667, 0.0728], ["N", 0.8333, 0.1667, 0.0728], ["Ga", 0.0, 0.5, 0.1168], ["Ga", 0.1667, 0.8333, 0.1168], ["Ga", 0.0, 0.0, 0.1168], ["Ga", 0.1667, 0.3333, 0.1168], ["Ga", 0.3333, 0.6667, 0.1168], ["Ga", 0.3333, 0.1667, 0.1168], ["Ga", 0.5, 0.5, 0.1168], ["Ga", 0.6667, 0.8333, 0.1168], ["Ga", 0.5, 0.0, 0.1168], ["Ga", 0.6667, 0.3333, 0.1168], ["Ga", 0.8333, 0.6667, 0.1168], ["Ga", 0.8333, 0.1667, 0.1168], ["N", 0.1667, 0.6667, 0.1312], ["N", 0.3333, 1.0, 0.1312], ["N", 0.1667, 0.1667, 0.1312], ["N", 0.3333, 0.5, 0.1312], ["N", 0.5, 0.8333, 0.1312], ["N", 0.5, 0.3333, 0.1312], ["N", 0.6667, 0.6667, 0.1312], ["N", 0.8333, 1.0, 0.1312], ["N", 0.6667, 0.1667, 0.1312], ["N", 0.8333, 0.5, 0.1312], ["N", 0.0, 0.8333, 0.1312], ["N", 1.0, 0.3333, 0.1312], ["Ga", 0.1667, 0.6667, 0.1752], ["Ga", 0.3333, 1.0, 0.1752], ["Ga", 0.1667, 0.1667, 0.1752], ["Ga", 0.3333, 0.5, 0.1752], ["Ga", 0.5, 0.8333, 0.1752], ["Ga", 0.5, 0.3333, 0.1752], ["Ga", 0.6667, 0.6667, 0.1752], ["Ga", 0.8333, 1.0, 0.1752], ["Ga", 0.6667, 0.1667, 0.1752], ["Ga", 0.8333, 0.5, 0.1752], ["Ga", 0.0, 0.8333, 0.1752], ["Ga", 1.0, 0.3333, 0.1752], ["N", 0.0, 0.5, 0.1896], ["N", 0.1667, 0.8333, 0.1896], ["N", 0.0, 0.0, 0.1896], ["N", 0.1667, 0.3333, 0.1896], ["N", 0.3333, 0.6667, 0.1896], ["N", 0.3333, 0.1667, 0.1896], ["N", 0.5, 0.5, 0.1896], ["N", 0.6667, 0.8333, 0.1896], ["N", 0.5, 0.0, 0.1896], ["N", 0.6667, 0.3333, 0.1896], ["N", 0.8333, 0.6667, 0.1896], ["N", 0.8333, 0.1667, 0.1896], ["Ga", 0.0, 0.5, 0.2336], ["Ga", 0.1667, 0.8333, 0.2336], ["Ga", 0.0, 0.0, 0.2336], ["Ga", 0.1667, 0.3333, 0.2336], ["Ga", 0.3333, 0.6667, 0.2336], ["Ga", 0.3333, 0.1667, 0.2336], ["Ga", 0.5, 0.5, 0.2336], ["Ga", 0.6667, 0.8333, 0.2336], ["Ga", 0.5, 0.0, 0.2336], ["Ga", 0.6667, 0.3333, 0.2336], ["Ga", 0.8333, 0.6667, 0.2336], ["Ga", 0.8333, 0.1667, 0.2336], ["N", 0.1667, 0.6667, 0.248], ["N", 0.3333, 1.0, 0.248], ["N", 0.1667, 0.1667, 0.248], ["N", 0.3333, 0.5, 0.248], ["N", 0.5, 0.8333, 0.248], ["N", 0.5, 0.3333, 0.248], ["N", 0.6667, 0.6667, 0.248], ["N", 0.8333, 1.0, 0.248], ["N", 0.6667, 0.1667, 0.248], ["N", 0.8333, 0.5, 0.248], ["N", 0.0, 0.8333, 0.248], ["N", 1.0, 0.3333, 0.248], ["H", 0.3333, 1.0, 0.2709], ["H", 0.1667, 0.1667, 0.2709], ["H", 0.3333, 0.5, 0.2709], ["H", 0.5, 0.8333, 0.2709], ["H", 0.6667, 0.6667, 0.2709], ["H", 0.6667, 0.1667, 0.2709], ["H", 0.8333, 0.5, 0.2709], ["H", 0.0, 0.8333, 0.2709], ["H", 1.0, 0.3333, 0.2709], ["Ta", 0.7798, 0.462, 0.8678], ["O", 0.8292, 0.6575, 0.6718], ["O", 0.6884, 0.9834, 0.7289], ["O", 0.6679, 0.8495, 0.6738], ["O", 0.6916, 0.5473, 0.8945], ["Ta", 0.8433, 0.9702, 0.6968], ["O", 0.9125, 0.5504, 0.8391], ["O", 0.6614, 0.327, 0.9595], ["O", 0.3485, 0.6626, 0.9585], ["Ta", 0.807, 0.1259, 0.756], ["O", 0.1797, 0.7106, 0.8419], ["O", 0.3261, 0.2039, 0.9617], ["O", 0.3466, 0.9361, 0.7825], ["O", 0.4979, 0.6449, 0.8997], ["Ta", 0.5327, 0.5402, 0.8662], ["O", 0.8479, 0.6693, 0.9553], ["O", 0.4834, 0.636, 0.7243], ["O", 0.1875, 0.4835, 0.9081], ["O", 0.7426, 0.0253, 0.854], ["O", 0.6218, 0.7407, 0.8441], ["O", 0.6437, 0.49, 0.8401], ["O", 0.507, 0.5157, 0.672], ["O", 0.3438, 0.1559, 0.6722], ["Ta", 0.4859, 0.1562, 0.6945], ["O", 0.5802, 0.2618, 0.73], ["O", 0.0046, 0.5111, 0.9577], ["O", 0.8, 0.1511, 0.9024], ["O", 0.421, 0.3723, 0.8874], ["Ta", 0.3383, 0.6492, 0.9173], ["Dy", 0.4751, 0.84, 0.7041], ["Ta", 0.0043, 0.205, 0.8153], ["Ta", 0.1529, 0.1477, 0.939], ["O", 0.5783, 0.1479, 0.9131], ["Ta", 0.879, 0.0431, 0.8843], ["O", 0.3951, 0.2303, 0.7779], ["Ta", 0.2051, 0.8421, 0.8703], ["O", 0.0229, 0.9926, 0.9598], ["O", 0.1858, 0.3591, 0.6712], ["Dy", 0.0033, 0.3255, 0.6998], ["O", 0.2098, 0.4571, 0.73], ["Dy", 0.6829, 0.7037, 0.9312], ["O", 0.1203, 0.7886, 0.6688], ["Dy", 0.6708, 0.6136, 0.7083], ["O", 0.1354, 0.3006, 0.9586], ["O", 0.9765, 0.9786, 0.6704], ["Dy", 0.5066, 0.3093, 0.9298], ["O", 0.3285, 0.7456, 0.7423], ["Dy", 0.4906, 0.1142, 0.8027], ["O", 0.3918, 0.4608, 0.775], ["Ta", 0.6426, 0.0396, 0.9386], ["Ta", 0.4785, 0.3898, 0.803], ["O", 0.1834, 0.2363, 0.81], ["O", 0.5312, 0.9632, 0.8295], ["O", 0.082, 0.7205, 0.7268], ["O", 0.4042, 0.4687, 0.8345], ["Dy", 0.2163, 0.2298, 0.7561], ["Ta", 0.5952, 0.0663, 0.8746], ["O", 0.8553, 0.1498, 0.6721], ["Ta", 0.6311, 0.8752, 0.8182], ["O", 0.2439, 0.1161, 0.9074], ["O", 0.6354, 0.2984, 0.6714], ["Dy", 0.978, 0.3377, 0.9268], ["Ta", 0.9832, 0.6512, 0.6921], ["O", 0.5118, 0.0155, 0.672], ["O", 0.3466, 0.6546, 0.6743], ["O", 0.8094, 0.5292, 0.7237], ["O", 0.8296, 0.8755, 0.9004], ["O", 0.1653, 0.9632, 0.8509], ["O", 0.6653, 0.8727, 0.9569], ["O", 0.0138, 0.3612, 0.829], ["O", 0.1632, 0.0081, 0.75], ["O", 0.0443, 0.7626, 0.8984], ["O", 0.1335, 0.7922, 0.9587], ["O", 0.0396, 0.1775, 0.9081], ["O", 0.4346, 0.2394, 0.832], ["O", 0.0932, 0.7381, 0.7848], ["O", 0.9562, 0.1264, 0.724], ["O", 0.8438, 0.2904, 0.7325], ["O", 0.7976, 0.016, 0.7958], ["O", 0.6493, 0.439, 0.7809], ["Ta", 0.0578, 0.5878, 0.8069], ["O", 0.4935, 0.9951, 0.963], ["O", 0.5314, 0.5076, 0.9553], ["Ta", 0.3541, 0.6141, 0.7635], ["O", 0.6878, 0.2663, 0.8601], ["O", 0.6908, 0.1853, 0.7768], ["O", 0.3727, 0.9804, 0.7194], ["Dy", 0.2507, 0.1863, 0.8591], ["Ta", 0.9937, 0.6598, 0.9347], ["O", 0.8152, 0.167, 0.9598], ["O", 0.0043, 0.0946, 0.851], ["O", 0.2098, 0.5659, 0.791], ["Ta", 0.2254, 0.8829, 0.7507], ["O", 0.3587, 0.3354, 0.7169], ["O", 0.5758, 0.9204, 0.9031], ["O", 0.9093, 0.4637, 0.7801], ["O", 0.8945, 0.4808, 0.9031], ["O", 0.8195, 0.8214, 0.7202], ["Ta", 0.3426, 0.4748, 0.698], ["O", 0.5152, 0.7559, 0.787], ["Ta", 0.7492, 0.3852, 0.7537], ["O", 0.9901, 0.4976, 0.6739], ["O", 0.2823, 0.7694, 0.9036], ["O", 0.9987, 0.2301, 0.7727], ["O", 0.4028, 0.9968, 0.8703]]}, "definitions": "The barrier for holes is the channel's valence edge less the insulator's, and that for electrons is the insulator's conduction edge less the channel's. By our own rule, the glass's valence edge passes over one filled level for every 20 anions, which in oxides usually puts it 0.2 to 0.7 eV under the highest, and with nitrogen can put it further. Its conduction edge passes over up to as many empty levels that are spread over fewer than ten atoms.", "notes_on_the_results": {"known_limit": "Against 12 measured cases on GaN and SiC, ten of this method's conduction edges were within about 0.8 eV, as often high as low. MgO's was about 3 eV too low, and that of an oxide of Al and Ti 1.5 eV too high. So a change in the barrier for electrons between insulators was no better than predicting none. Where our DFT code holds a lanthanide's 4f shell in the core, it uses pslibrary's PAW files with an added f projector. That projector was set by agreement with VASP, so a repeat in VASP isn't wholly independent. "}, "run_times": ["r²SCAN and HSE06 on the channel's crystal in our DFT code (4 atoms): 11 s on 16 vCPUs (Intel Xeon).", "melt, quench and vibrations of the glass with PET-MAD, 6 runs (96 atoms): 2,187 to 2,338 s each on 4 vCPUs (AMD EPYC).", "r²SCAN relaxation of the glass in our DFT code, 6 runs (96 atoms): 128 to 1,449 s each on 16 vCPUs (AMD EPYC, Intel Xeon).", "levels of the glass in our DFT code, once with HSE06 and twice with dielectric-dependent PBE0, 6 runs (96 atoms): 197 to 603 s each on 16 vCPUs (AMD EPYC, Intel Xeon).", "melt and quench of the insulator on the channel with PET-MAD, 10 runs (273 atoms): 605 to 2,286 s each on 16 vCPUs (AMD EPYC, Intel Xeon).", "r²SCAN relaxation of the stack in our DFT code, 10 runs (363 atoms): 354 to 879 s each on 16 vCPUs (AMD EPYC, Intel Xeon)."]}